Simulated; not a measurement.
{"formula": "Hf2AuAl3", "space_group": "R-3m", "property": "orbital make-up of the electronic states", "method": {"name": "r²SCAN, with Löwdin's projections of the states", "program": "our DFT code", "known_error": "In our tests on 61 crystals, our DFT code and VASP agreed within 0.05 eV on a centre and 1 point on a share nine times in ten, but another choice of orbitals often changes a share by 10 to 60% of itself, and typically moves a centre by 0.1 eV, or by 0.3 for an early metal's d and 0.7 for a metal's p."}, "notes": ["Our DFT code projects the states on free atoms' orbitals, made orthogonal by Löwdin's method, and our own script averages over energy, so counts and shares are approximate.", "A shell's centre is the mean energy of the middle 80% of its filled states, over all its element's atoms, and its marks are the means around their 10% and 90% points. Its count includes its share of the bonds, so a formally empty shell has one too.", "Energies are from the Fermi level, and states are counted down to −12 eV, or −17 for Hf 5d and Al 3p. A shell may have gaps between its marks, so its centre is a mean and needn't be a level. Weight in a distant band can pull a mark far out, and the centre too.", "Densities of states are of both spins, and are converged to about 5%, except beside narrow peaks and in dips. Those at the Fermi level are averaged over about 0.1 eV, so beside a steep edge they take in its tail.", "The rest of the states lies in shells that aren't named, such as most elements' outer s, or in no orbital, as between the atoms. Most metals' empty p shells aren't projected on, so their neighbours' counts and shares take in part of that weight.", "These states are calculated without spin–orbit coupling, which would split Au 5d and Hf 5d."], "caution": "The crystal's structure or ground state is in some doubt; see the notes after the results.", "values": {"filled_shells": {"Hf 5d": {"electrons_per_atom": 3.2, "centre_eV": -1.82, "lower_mark_eV": -5.9, "upper_mark_eV": -0.3}, "Au 5d": {"electrons_per_atom": 9.5, "centre_eV": -6.06, "lower_mark_eV": -7.0, "upper_mark_eV": -4.1}, "Al 3p": {"electrons_per_atom": 2.4, "centre_eV": -3.76, "lower_mark_eV": -8.0, "upper_mark_eV": -0.9}}, "states_at_the_fermi_level_per_eV_per_atom": 0.44, "mean_states_per_eV_per_atom_in_ranges_from_the_fermi_level": {"−1.5 to 0 eV": 0.61, "−0.3 to 0 eV": 0.62, "0 to 0.3 eV": 0.49, "0 to 1.5 eV": 0.34}, "shares_at_the_fermi_level_percent": {"Hf 5d": 69, "Al 3p": 16, "Au 5d": 4, "the rest": 11}, "states_at_the_fermi_level_per_eV_per_atom_of_its_element": {"Hf 5d": 0.91, "Au 5d": 0.11, "Al 3p": 0.14}}, "structure": {"cell": {"a": 5.302, "c": 12.744}, "sites": [["Hf", "6c", 0, 0, 0.3768], ["Au", "3a", 0, 0, 0], ["Al", "9d", 0.5, 0, 0.5]], "relaxed_in": "r²SCAN", "starting_structure": "a calculated one from the Materials Project"}, "ground_state": {"method": "r²SCAN", "program": "our DFT code", "energy_above_hull_meV_per_atom": 0, "magnetic_order": "ferromagnetic"}, "notes_on_the_results": {"notes": ["Within 1.5 eV of the Fermi level the density of states, per eV and atom and averaged over about 0.1 eV, is highest (0.82) at −0.30 eV. Within 1.5 eV of the Fermi level it is lowest (0.22) at +0.95 eV.", "The remaining notes are on the crystal's structure and ground state.", "DFT often gives a metal weak moments that the real one lacks, so this one's may not be real."]}, "run_times": {"this_property": ["Our DFT code, r²SCAN single point with density of states (6 atoms, 8×8×8 k-mesh, 15×15×15 k-mesh for the density of states, spin-polarised): 28 s on 16 vCPUs (AMD EPYC)."]}}